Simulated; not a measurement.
{"formula": "FeCoNiAl", "space_group": "F-43m", "property": "magnetic ground state among collinear orders", "method": {"name": "r²SCAN", "program": "our DFT code", "known_error": "On metals of V to Ni other than oxides and halides in our tests, it told rightly whether a magnet has a net moment or is an antiferromagnet in 82 of 96, made strong magnets' net moments 14% too large on average, and gave moments to 13 of 22 that have no magnetic order. Its competing phases and elements may have used any of our builds. Put on one zero, their energies agreed within 0.13 meV per atom in nine of ten, but about one magnetic run in fifty ended in another state."}, "notes": ["The moments are spins alone, and a site's is that within a sphere whose radius is about 0.4 of its atom's shortest bond.", "Moments that are too large can reverse the polarisation's sign, as they do in iron.", "r²SCAN puts the magnetic metals Cr, Fe and Co too low in energy beside many of their compounds, so one that has been made can seem unstable, most of all where that element is among its competing phases.", "In our tests r²SCAN made most magnetic metals' net moments too large, a few by over half. A weak moment can be several times too large, and even a large one may not be real."], "caution": "Some of these results are doubtful; see the notes after them.", "values": {"magnetic_order": "ferromagnetic", "kind_of_order_is_decided_in_this_method": true, "net_moment_μB_per_formula_unit": 5.34, "magnetisation_T": 1.33, "site_moments_μB": {"Fe": 3.13, "Co": 1.72, "Ni": 0.71, "Al": -0.03}, "spin_polarisation_at_fermi_level_percent": -39, "list_of_orders": [{"order": "parallel spins", "energy_meV_per_magnetic_atom": 0}, {"order": "parallel spins on Fe and Co with the smaller Co opposed", "energy_meV_per_magnetic_atom": 53}, {"order": "spins opposed in 1/4 of the Co–Fe pairs at 2.48 Å, half of the Fe–Fe pairs at 4.04 Å and none of the Co–Co pairs at 4.04 Å", "energy_meV_per_magnetic_atom": 73}]}, "structure": {"cell": {"a": 5.718}, "sites": [["Fe", "4a", 0, 0, 0], ["Co", "4c", 0.25, 0.25, 0.25], ["Ni", "4d", 0.75, 0.75, 0.75], ["Al", "4b", 0.5, 0.5, 0.5]], "relaxed_in": "r²SCAN", "starting_structure": "a calculated one from the Open Quantum Materials Database"}, "ground_state": {"method": "r²SCAN", "program": "our DFT code", "energy_above_hull_meV_per_atom": 69}, "repeats": [{"of": "relaxation and ground state", "report": ["VASP relaxed FeCoNiAl again in r²SCAN, from our DFT code's structure but with its own starting spins, with VASP's own PAW files and energies of the elements. Our DFT code's values are in brackets.", "It has space group F-43m, with a = 5.713 Å (5.718 Å).", "Formation energy: −0.382 eV per atom (−0.379).", "Volume: 11.65 Å³ per atom (11.69).", "Gap: 0.00 eV (0.00).", "Net moment: 5.34 μB per formula unit (5.34).", "Largest site moment: 3.13 μB (3.13).", "Magnetism: ferromagnetic, with a net moment of 5.34 μB per formula unit (μ₀M = 1.335 T). The moments within atomic spheres, whose radii are about 0.4 of each atom's shortest bond and so grow with it, are Fe 3.13, Co 1.72, Ni 0.72, Al −0.03 μB.", "This is the lowest state found from 11 collinear starts. On the structure relaxed from parallel spins, rougher runs with fewer k-points give the states these energies in meV per Fe or Co or Ni atom, by the share of pairs that are opposed: parallel, 0; parallel on Fe and Co with the smaller Co opposed, +52; 1/4 of Co–Fe at 2.47 Å, half of Fe–Fe at 4.04 Å and none of Co–Co at 4.04 Å, +71. With each relaxed and with the full k-points, the best other state of short period (1/4 of Co–Fe at 2.47 Å, half of Fe–Fe at 4.04 Å and half of Co–Co at 4.04 Å) lies 103 meV per Fe or Co or Ni atom higher. An order that turns over less often, as with two layers up and two down, or unevenly, as with one spin in four, lies closer to parallel spins, at +68 meV per Fe or Co or Ni atom with the full k-points, but isn't counted as the best other state. At least one more order whose period is longer than the shortest in its direction lies closer too, and isn't counted either. The list leaves out further states, from +96 up."], "run_times": {"this_calculation": ["VASP, r²SCAN single point, 11 runs (light settings): from 47 s (4 atoms, 5×5×5 k-mesh, spin-polarised) to 25 min (16 atoms, 128 k-points, spin-polarised) on 4 vCPUs, summing to 86 min.", "VASP, r²SCAN single point, 3 runs (spin-polarised): from 5.0 min (8 atoms, 500 k-points) to 14 min (16 atoms, 256 k-points) on 16 vCPUs, summing to 28 min.", "The learned potential PET-OMat, finite-difference Hessian to precondition DFT's relaxation, 5 runs: from 7 s (4 atoms) to 9 s (8 atoms) on 4 vCPUs (AMD EPYC), summing to 42 s.", "VASP, r²SCAN relaxation (4 atoms, 432 k-points, spin-polarised, 3 steps): 4.8 min on 4 vCPUs (AMD EPYC).", "VASP, r²SCAN relaxation, 4 runs (spin-polarised): from 5.1 min (4 atoms, 13×13×13 k-mesh, 2 steps) to 27 min (16 atoms, 108 k-points, 5 steps) on 16 vCPUs, summing to 57 min.", "VASP, r²SCAN single point with band energies (4 atoms, 13×13×13 k-mesh, bands at 114 k-points, spin-polarised): 6.1 min on 16 vCPUs (AMD EPYC).", "Together these used 31 vCPU-hours."]}}], "notes_on_the_results": {"notes": ["By their coarse meshes of k-points, the list's energies can be several meV off.", "The polarisation is averaged over about 0.1 eV, and is negative since it favours the minority spin.", "This is the lowest state found from 11 collinear starts. The list's distances and energies, per Fe or Co or Ni atom, are from rougher runs with fewer k-points, on the structure relaxed from parallel spins. With the two compared states relaxed and with the full k-points, the best other state of short period (spins opposed in 1/4 of the Co–Fe pairs at 2.48 Å, half of Fe–Fe at 4.04 Å and half of Co–Co at 4.04 Å) lies 101 meV per Fe or Co or Ni atom higher. An order that turns over less often, as with two layers up and two down, or unevenly, as with one spin in four, lies closer to parallel spins, at +68 meV per Fe or Co or Ni atom with the full k-points, but isn't counted as the best other state. The list leaves out further states, from +98 up.", "It isn't a half-metal: the minority spin has a gap of 0.71 eV, but the Fermi level lies 0.25 eV above it."]}}